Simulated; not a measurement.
{"formula": "C7H4CdN4O3", "space_group": "P2_1/c", "property": "spin–orbit splittings at the band edges", "method": {"name": "r²SCAN with spin–orbit coupling", "program": "dft", "known_error": "In our tests on 11 semiconductors with no atom heavier than tellurium, r²SCAN's split-off energies were typically 5% under the measured ones (in Carrier and Wei, arXiv:cond-mat/0403409), while its gaps are usually too narrow, and its spin splittings have had only one test against measurement (Sakano et al., arXiv:1205.3005)."}, "notes": ["The bands, and so the gap, were made self-consistent with spin–orbit coupling, with no atom moved.", "The crystal has an inversion, which with time reversal keeps every level twofold, so no band's spins are split.", "Coordinates of k are in the reciprocal axes of the conventional cell.", "The remaining notes are on the crystal's structure and ground state.", "The gap in r²SCAN+rVV10 is typically 20 to 30% too narrow, by our tests."], "caution": "The crystal's structure or ground state is in some doubt; see the notes after the results.", "structure": {"cell": {"a": 9.51, "b": 10.188, "c": 8.588, "beta": 108.72}, "sites": [["Cd", "4e", 0.219, 0.249, 0.3225], ["C", "4e", -0.0016, 0.0041, 0.7547], ["C", "4e", 0.0866, 0.6491, 0.9325], ["C", "4e", 0.1697, 0.5342, 0.977], ["C", "4e", 0.2243, 0.7435, 0.6535], ["C", "4e", 0.2799, 0.524, 0.1327], ["C", "4e", 0.4255, 0.1531, 0.1801], ["C", "4e", 0.4311, 0.6543, 0.3631], ["O", "4e", 0.303, 0.1467, 0.0655], ["O", "4e", 0.3499, 0.0746, 0.7], ["O", "4e", 0.4365, 0.1632, 0.329], ["N", "4e", 0.0219, 0.1277, 0.7128], ["N", "4e", 0.1146, 0.0571, 0.3553], ["N", "4e", 0.1135, 0.7368, 0.5174], ["N", "4e", 0.3031, 0.6458, 0.2154], ["H", "4e", 0.064, 0.5422, 0.3682], ["H", "4e", 0.2599, 0.6557, 0.7274], ["H", "4e", 0.4276, 0.7465, 0.4265], ["H", "4e", 0.4291, 0.5744, 0.4466]], "relaxed_in": "r²SCAN+rVV10", "starting_structure": "a measured one from the Crystallography Open Database"}, "values": {"r²SCAN_gap_without_the_coupling_eV": 3.73, "r²SCAN_gap_with_the_coupling_eV": 3.73, "valence_top_at": "near k = (0.12, 0, 0.12)", "conduction_bottom_at": "zone-boundary point k = (0.5, 0, 0)", "valence_spin_splitting_meV": 0, "valence_spin_splitting_coefficient_α_eV_Å": 0, "conduction_spin_splitting_meV": 0, "conduction_spin_splitting_coefficient_α_eV_Å": 0}, "ground_state": {"method": "r²SCAN+rVV10", "program": "dft", "energy_above_hull_meV_per_atom": 161, "magnetic_order": "none"}, "notes_on_the_results": {"notes": ["Without the coupling, neither edge is a threefold level that lies clear of the other bands, so no split-off energy is given.", "The remaining notes are on the crystal's structure and ground state.", "The crystal's relaxation moved far from the starting structure.", "Its volume ends 7% smaller than in the measured structure from which it began."]}, "run_times": {"this_property": ["r²SCAN single point, 2 runs (76 atoms): 8 s (16 k-points) and 19 s (48 k-points) on 16 vCPUs (AMD EPYC).", "r²SCAN single point with band energies, 2 runs (76 atoms, 16 k-points): 28 s (bands at 36 k-points) and 38 s (bands at 64 k-points) on 16 vCPUs (AMD EPYC).", "r²SCAN+SOC single point with band energies (76 atoms, 16 k-points, with a search for the band edges over many further k-points): 60 s on 16 vCPUs (AMD EPYC).", "Together these used 41 vCPU-minutes."]}}